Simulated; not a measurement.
{"formula": "Zn2SnSiN4", "space_group": "Pmn2_1", "property": "Raman spectrum", "method": {"name": "harmonic modes at Γ, from force constants, Born charges and Raman tensors by perturbation theory in r²SCAN, with Placzek's formula for a powder's areas at 532 nm and 300 K, off resonance", "program": "The DFT code, with our own scripts for the modes, their symmetries and their areas", "known_error": "In our tests on 40 insulators, half of 110 measured Raman lines were met within 1.4%, and nine in ten within 7%; the line of largest area was the one that is measured strongest in 8 of 10 crystals (whose spectra we took from memory), and no efficiency was set against a measured one."}, "notes": ["Strongest means of largest area. Widths aren't calculated, and a narrow line may stand taller.", "Only a few kinds of bond are examined in naming a mode's motion, so it may also stretch others.", "Stability away from Γ wasn't calculated.", "The values leave out spin–orbit coupling.", "The remaining notes are on the crystal's structure and ground state.", "The gap in r²SCAN is typically 20 to 30% too narrow, by our tests."], "caution": "Some of these results are doubtful; see the notes after them.", "values": {"lines_allowed_by_symmetry": 45, "strongest_line_cm-1": 654, "strongest_line_percent_of_area": 32, "strongest_line_efficiency_1e-9_per_cm_per_sr": 360, "total_efficiency_1e-9_per_cm_per_sr": 1100, "lines": [{"frequency_cm-1": 119, "symmetry": "A1", "area_percent_of_strongest": 2, "kinetic_energy_and_motion": "Sn 54%, Zn 37%"}, {"frequency_cm-1": 120, "symmetry": "A2", "area_percent_of_strongest": "<1", "kinetic_energy_and_motion": "Zn 53%, Sn 34%"}, {"frequency_cm-1": 122, "symmetry": "A2", "area_percent_of_strongest": 2, "kinetic_energy_and_motion": "Sn 44%, Zn 42%"}, {"frequency_cm-1": 141, "symmetry": "B2", "area_percent_of_strongest": "<1", "kinetic_energy_and_motion": "Sn 67%, Zn 28%"}, {"frequency_cm-1": 154, "symmetry": "B1", "area_percent_of_strongest": "<1", "kinetic_energy_and_motion": "Zn 53%, Sn 40%"}, {"frequency_cm-1": 154, "symmetry": "A2", "area_percent_of_strongest": "<1", "kinetic_energy_and_motion": "Zn 93%"}, {"frequency_cm-1": 172, "symmetry": "B1", "area_percent_of_strongest": "<1", "kinetic_energy_and_motion": "Zn 93%"}, {"frequency_cm-1": 175, "symmetry": "A1", "area_percent_of_strongest": "<1", "kinetic_energy_and_motion": "Zn 64%, Sn 25%"}, {"frequency_cm-1": 190, "symmetry": "A2", "area_percent_of_strongest": "<1", "kinetic_energy_and_motion": "Zn 97%"}, {"frequency_cm-1": 193, "symmetry": "B1", "area_percent_of_strongest": "<1", "kinetic_energy_and_motion": "Zn 95%"}, {"frequency_cm-1": 193, "symmetry": "B2", "area_percent_of_strongest": "<1", "kinetic_energy_and_motion": "Zn 62%, Sn 19%"}, {"frequency_cm-1": 198, "symmetry": "A1", "area_percent_of_strongest": "<1", "kinetic_energy_and_motion": "Zn 64%, Sn 32%"}, {"frequency_cm-1": 202, "symmetry": "B2", "area_percent_of_strongest": "<1", "kinetic_energy_and_motion": "Zn 79%, Sn 17%"}, {"frequency_cm-1": 213, "symmetry": "A1", "area_percent_of_strongest": "<1", "kinetic_energy_and_motion": "Zn 61%, Sn 30%"}, {"frequency_cm-1": 224, "symmetry": "B2", "area_percent_of_strongest": "<1", "kinetic_energy_and_motion": "Zn 54%, Sn 41%"}, {"frequency_cm-1": 341, "symmetry": "B2", "area_percent_of_strongest": "<1", "kinetic_energy_and_motion": "Si 40%, N 33%, Zn 23%; shifts SiN₄ groups"}, {"frequency_cm-1": 346, "symmetry": "A1", "area_percent_of_strongest": "<1", "kinetic_energy_and_motion": "N 38%, Si 36%; shifts SiN₄ groups"}, {"frequency_cm-1": 358, "symmetry": "B1", "area_percent_of_strongest": 1, "kinetic_energy_and_motion": "N 48%, Si 27%; shifts SiN₄ groups"}, {"frequency_cm-1": 359, "symmetry": "A1", "area_percent_of_strongest": 10, "kinetic_energy_and_motion": "Si 46%, N 34%, Zn 18%; shifts SiN₄ groups"}, {"frequency_cm-1": 376, "symmetry": "A2", "area_percent_of_strongest": 2, "kinetic_energy_and_motion": "Si 48%, N 42%; shifts SiN₄ groups"}, {"frequency_cm-1": 399, "symmetry": "B2", "area_percent_of_strongest": "<1", "kinetic_energy_and_motion": "Si 44%, N 37%; shifts SiN₄ groups"}, {"frequency_cm-1": 419, "symmetry": "A2", "area_percent_of_strongest": "<1", "kinetic_energy_and_motion": "N 88%; turns SiN₄ groups"}, {"frequency_cm-1": 499, "symmetry": "B1", "area_percent_of_strongest": 3, "kinetic_energy_and_motion": "N 75%, Si 20%; stretches Zn–N"}, {"frequency_cm-1": 502, "symmetry": "A2", "area_percent_of_strongest": "<1", "kinetic_energy_and_motion": "N 95%; bends SiN₄ groups"}, {"frequency_cm-1": 505, "symmetry": "A1", "area_percent_of_strongest": 29, "kinetic_energy_and_motion": "N 85%; turns SiN₄ groups"}, {"frequency_cm-1": 506, "symmetry": "B1", "area_percent_of_strongest": 9, "kinetic_energy_and_motion": "N 92%; turns SiN₄ groups"}, {"frequency_cm-1": 512, "symmetry": "B2", "area_percent_of_strongest": 9, "kinetic_energy_and_motion": "N 91%; turns SiN₄ groups"}, {"frequency_cm-1": 563, "symmetry": "B1", "area_percent_of_strongest": 1, "kinetic_energy_and_motion": "N 96%; bends SiN₄ groups"}, {"frequency_cm-1": 565, "symmetry": "A2", "area_percent_of_strongest": 6, "kinetic_energy_and_motion": "N 91%; turns SiN₄ groups"}, {"frequency_cm-1": 579, "symmetry": "B1", "area_percent_of_strongest": 10, "kinetic_energy_and_motion": "N 92%; stretches Sn–N and Zn–N"}, {"frequency_cm-1": 584, "symmetry": "A1", "area_percent_of_strongest": 32, "kinetic_energy_and_motion": "N 77%, Si 21%; bends SiN₄ groups"}, {"frequency_cm-1": 592, "symmetry": "B2", "area_percent_of_strongest": 8, "kinetic_energy_and_motion": "N 84%; bends SiN₄ groups"}, {"frequency_cm-1": 603, "symmetry": "A1", "area_percent_of_strongest": 55, "kinetic_energy_and_motion": "N 92%; bends SiN₄ groups"}, {"frequency_cm-1": 614, "symmetry": "B2", "area_percent_of_strongest": 3, "kinetic_energy_and_motion": "N 85%; bends SiN₄ groups"}, {"frequency_cm-1": 616, "symmetry": "A2", "area_percent_of_strongest": 9, "kinetic_energy_and_motion": "N 92%; bends SiN₄ groups"}, {"frequency_cm-1": 639, "symmetry": "B2", "area_percent_of_strongest": 6, "kinetic_energy_and_motion": "N 92%; bends SiN₄ groups"}, {"frequency_cm-1": 654, "symmetry": "A1", "area_percent_of_strongest": 100, "kinetic_energy_and_motion": "N 87%; bends SiN₄ groups"}, {"frequency_cm-1": 766, "symmetry": "B1", "area_percent_of_strongest": "<1", "kinetic_energy_and_motion": "N 69%, Si 31%; stretches Si–N antisymmetrically"}, {"frequency_cm-1": 776, "symmetry": "A1", "area_percent_of_strongest": 3, "kinetic_energy_and_motion": "N 80%, Si 19%; stretches Si–N antisymmetrically"}, {"frequency_cm-1": 780, "symmetry": "A2", "area_percent_of_strongest": 4, "kinetic_energy_and_motion": "N 65%, Si 35%; stretches Si–N antisymmetrically"}, {"frequency_cm-1": 792, "symmetry": "A1", "area_percent_of_strongest": 2, "kinetic_energy_and_motion": "N 91%; stretches Si–N"}, {"frequency_cm-1": 792, "symmetry": "B2", "area_percent_of_strongest": "<1", "kinetic_energy_and_motion": "N 81%, Si 19%; stretches Si–N"}, {"frequency_cm-1": 813, "symmetry": "B2", "area_percent_of_strongest": "<1", "kinetic_energy_and_motion": "N 90%; stretches Si–N"}, {"frequency_cm-1": 816, "symmetry": "A1", "area_percent_of_strongest": "<1", "kinetic_energy_and_motion": "N 78%, Si 22%; stretches Si–N antisymmetrically"}, {"frequency_cm-1": 832, "symmetry": "B2", "area_percent_of_strongest": "<1", "kinetic_energy_and_motion": "N 71%, Si 29%; stretches Si–N antisymmetrically"}], "optical_modes_by_where_symmetry_allows_them": {"Raman": "10A2", "Raman and infrared": "13A1 + 9B1 + 13B2"}, "mean_electronic_permittivity": 5.61}, "structure": {"cell": {"a": 6.348, "b": 5.623, "c": 5.256}, "sites": [["Zn", "4b", 0.2486, 0.1654, 0], ["Sn", "2a", 0, 0.347, 0.5001], ["Si", "2a", 0, 0.6733, 0.0013], ["N", "2a", 0, 0.3771, 0.8934], ["N", "2a", 0, 0.6765, 0.3331], ["N", "4b", 0.2246, 0.8224, 0.8881]], "relaxed_in": "r²SCAN", "starting_structure": "a calculated one from the Alexandria database"}, "ground_state": {"method": "r²SCAN", "program": "dft", "energy_above_hull_meV_per_atom": 21, "magnetic_order": "none"}, "notes_on_the_results": {"notes": ["In the vibration at 654 cm⁻¹, with the largest move of an atom taken as 0.1 Å, the first-order changes of length include −0.03 to +0.04 Å for Si–N (1.74 to 1.76 Å long), −0.01 to +0.06 Å for Zn–N (2.02 to 2.05 Å long, and changing most at 2.02) and −0.08 to +0.03 Å for Sn–N (2.05 to 2.08 Å long, and changing most at 2.08).", "For the three strongest lines, the sites with at least 15% of the kinetic energy are: N3 (52%) and N2 (33%) in the A1 line at 654 cm⁻¹; N3 (39%), N1 (27%) and N2 (26%) in the A1 line at 603 cm⁻¹; N1 (53%) and Si (21%) in the A1 line at 584 cm⁻¹. An element's sites are numbered in the structure's order.", "With a least direct gap of only 1.60 eV in r²SCAN, the Raman strengths are rough, and in our test a gap of 1.2 eV gave ZnO the wrong strongest line. They grow fast as a gap narrows, so any error in the gap shows in them, and a laser of 2.33 eV that is near the real gap, or above it, gives other strengths, by resonance.", "Polar modes are given at their transverse frequencies, with only the Raman area that is scattered within about 15 cm⁻¹ of those. Their longitudinal and oblique waves scatter at other frequencies, up to 893 cm⁻¹, and are left out of the lines, the total and the shares."]}, "run_times": {"this_property": ["r²SCAN DFPT Γ-point phonons, permittivity and Born charges with their ground state (16 atoms, 96 k-points, further k-points of its own for the field's response): 69 s on 16 vCPUs (AMD EPYC).", "r²SCAN DFPT Raman tensors and χ⁽²⁾ with their ground state (16 atoms, 80 k-points, 448-point k-mesh for the density and further k-points of its own for the field's response): 4.0 min on 16 vCPUs (AMD EPYC).", "Together these used 83 vCPU-minutes."]}}